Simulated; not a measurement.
{"formula": "PbHgI2", "space_group": "R3m", "property": "orbital make-up of the electronic states", "method": {"name": "r²SCAN+rVV10, with Löwdin's projections of the states", "program": "our DFT code", "known_error": "In our tests on 61 crystals, our DFT code and VASP agreed within 0.05 eV on a centre and 1 point on a share nine times in ten, but another choice of orbitals often changes a share by 10 to 60% of itself, and typically moves a centre by 0.1 eV, or by 0.3 for an early metal's d and 0.7 for a metal's p."}, "notes": ["Our DFT code projects the states on free atoms' orbitals, made orthogonal by Löwdin's method, and our own script averages over energy, so counts and shares are approximate.", "A shell's centre is the mean energy of the middle 80% of its filled states, over all its element's atoms, and its marks are the means around their 10% and 90% points. Its count includes its share of the bonds, so a formally empty shell has one too.", "Energies are from the valence-band top, and states are counted down to −17 eV. A shell may have gaps between its marks, so its centre is a mean and needn't be a level. Weight in a distant band can pull a mark far out, and the centre too.", "The shares of the highest filled and the lowest empty state are means over any states that are degenerate with them. Those within 0.3 eV can differ, since a flatter band nearby can outweigh that state.", "These states are calculated without spin–orbit coupling, which would split Hg 5d, I 5p and Pb 6p.", "The remaining notes are on the crystal's structure and ground state.", "Without spin–orbit coupling, the gap in r²SCAN+rVV10 of a halide of Tl or Pb is typically about 10% too narrow.", "With spin–orbit coupling a gap in r²SCAN+rVV10 is usually too narrow, so it needn't be nearer the real one than the gap without."], "caution": "Some of these results are doubtful; see the notes after them.", "values": {"filled_shells": {"Pb 6s": {"electrons_per_atom": 2.0, "centre_eV": -7.49, "lower_mark_eV": -9.1, "upper_mark_eV": -1.8}, "Pb 6p": {"electrons_per_atom": 1.6, "centre_eV": null, "lower_mark_eV": null, "upper_mark_eV": -1.8}, "Hg 5d": {"electrons_per_atom": 10.0, "centre_eV": -4.53, "lower_mark_eV": -4.6, "upper_mark_eV": -4.5}, "I 5p": {"electrons_per_atom": 5.2, "centre_eV": -2.23, "lower_mark_eV": -3.8, "upper_mark_eV": -1.0}}, "shares_within_0.3_eV_of_the_valence_band_top_percent": {"I 5p": 41, "Pb 6s": 6, "Pb 6p": 2, "the rest": 51}, "shares_within_0.3_eV_of_the_conduction_band_bottom_percent": {"Pb 6p": 75, "I 5p": 8, "the rest": 17}, "shares_of_the_highest_filled_state_percent": {"I 5p": 54, "Pb 6s": 10, "the rest": 36}, "shares_of_the_lowest_empty_state_percent": {"Pb 6p": 79, "I 5p": 4, "the rest": 17}}, "structure": {"cell": {"a": 4.488, "c": 28.693}, "sites": [["Pb", "3a", 0, 0, 0], ["Hg", "3a", 0, 0, 0.1669], ["I", "3a", 0, 0, 0.4004], ["I", "3a", 0, 0, 0.5995]], "relaxed_in": "r²SCAN+rVV10", "starting_structure": "a calculated one from the Alexandria database"}, "ground_state": {"method": "r²SCAN+rVV10", "program": "our DFT code", "energy_above_hull_meV_per_atom": 99, "magnetic_order": "none"}, "notes_on_the_results": {"notes": ["Part of Pb 6p lies far down, among the s bands, which pull its lower mark down to −11.8 eV, and can pull its centre too, which comes out at −3.82 eV, so neither is given as a value.", "The rest of the states lies in shells that aren't named, such as most elements' outer s, or in no orbital, as between the atoms. At the valence-band top it is so large that the named shells are a poor description. Most metals' empty p shells aren't projected on, so their neighbours' counts and shares take in part of that weight.", "The remaining notes are on the crystal's structure and ground state.", "The crystal's strongest bonds, judged by their lengths, formed layers before its relaxation, and now form a three-dimensional network."]}, "run_times": {"this_property": ["Our DFT code, r²SCAN+rVV10 single point with density of states (4 atoms, 7×7×7 k-mesh, 15×15×15 k-mesh for the density of states): 14 s on 16 vCPUs (AMD EPYC)."]}}